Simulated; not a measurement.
{"series": "Core levels after adsorption of HCOOH on the close-packed faces of bare metals", "what_changes": "the metal", "about": "These values are gathered from the members' own records, and the series may have further members that aren't given here. A pair of members is compared in the methods that have both. The methods disagree on it if two put it in opposite orders, each by more than any stated margin, and it's otherwise too close to tell if one is within that margin. Signs are counted likewise. A percentage is null where the mean size is within the margin. Agreement between methods doesn't show that they're right.", "quantities": [{"quantity": "O 1s binding energy from the Fermi level, in eV", "methods_and_checks": ["Plane-wave PAW DFT in VASP 6.6.1, as the difference of total energies with and without a core hole, corrected on a surface for the hole's periodic images. Each functional takes the same structure, which r²SCAN+rVV10 in our DFT code relaxed, mostly from a learned potential's proposal. Each element's binding energies are tied to one measured line, so the functionals' agreement on their size shows little, and it's their changes between members that test them. The runs have a frozen core, and on our test molecules r²SCAN's 2p shifts of Al, Si, P and S were on average 6 to 7% larger than all-electron PySCF's, by up to 0.6 eV, and some metals' were off by as large a share or more. A small shift whose initial- and final-state parts nearly cancel can be off by a larger one. A member with unlike atoms of an element gives the sort that its note names. Unless the quantity names an element, that atom can be of another element from one member to the next, as the one that binds comes first. Outside metals each face has its own zero, its vacuum level, so a change of binding energy between faces includes that of their potentials, and spectra wouldn't show it as it stands. Members can differ in their site and coverage, and their own records have the known errors."], "members": [{"member": "bare Al(111)", "note": "1s of O in HCOOH, bonded to C, and to Al of the surface; its sort is unchecked against measurements", "r²SCAN": 531.09, "RPBE": 531.09, "PBEsol": 531.28}, {"member": "bare Co(0001)", "note": "1s of O in HCOOH, bonded to C, and to Co of the surface", "r²SCAN": 532.05, "RPBE": 532.09, "PBEsol": 532.23}, {"member": "bare Cu(111)", "note": "1s of O in HCOOH, bonded to C, and to Cu of the surface", "r²SCAN": 532.27, "RPBE": 532.15, "PBEsol": 532.23}, {"member": "bare Mo(110)", "note": "1s of O in HCOOH, bonded to C, and to 2 Mo of the surface", "r²SCAN": 531.31, "RPBE": 531.35, "PBEsol": 531.54}, {"member": "bare Ru(0001)", "note": "1s of O in HCOOH, bonded to C, and to Ru of the surface", "r²SCAN": 532.37, "RPBE": 532.25, "PBEsol": 532.34}, {"member": "bare Rh(111)", "note": "1s of O in HCOOH, bonded to C, and to Rh of the surface", "r²SCAN": 532.28, "RPBE": 532.15, "PBEsol": 532.23}, {"member": "bare Pd(111)", "note": "1s of O in HCOOH, bonded to C, and to Pd of the surface", "r²SCAN": 531.95, "RPBE": 531.84, "PBEsol": 531.91}, {"member": "bare Ta(110)", "note": "1s of O in HCOOH, bonded to C, and to 3 Ta of the surface", "r²SCAN": 532.18, "RPBE": 532.19, "PBEsol": 532.38}, {"member": "bare W(110)", "note": "1s of O in HCOOH, bonded to C, and to 2 W of the surface; its sort is unchecked against measurements", "r²SCAN": 531.59, "RPBE": 531.65, "PBEsol": 531.83}, {"member": "bare Ir(111)", "note": "1s of O in HCOOH, bonded to C, and to Ir of the surface", "r²SCAN": 532.25, "RPBE": 532.16, "PBEsol": 532.26}, {"member": "bare Pt(111)", "note": "1s of O in HCOOH, bonded to C, and to Pt of the surface", "r²SCAN": 531.94, "RPBE": 531.87, "PBEsol": 531.95}], "agreement": {"margin": 0.1, "all methods": {"on_each_member's_sign": {"agree": 11, "disagree": 0}, "on_each_pair's_order": {"agree": 38, "disagree": 0, "too_close_to_tell": 17}}, "RPBE against r²SCAN": {"on_each_member's_sign": {"agree": 11, "disagree": 0}, "on_each_pair's_order": {"agree": 39, "disagree": 0, "too_close_to_tell": 16}, "mean_difference": -0.0445, "mean_absolute_difference_as_percent_of_the_mean_size": 0.0, "mean_absolute_difference_in_changes_between_members_as_percent_of_their_mean_size": 18.2}, "PBEsol against r²SCAN": {"on_each_member's_sign": {"agree": 11, "disagree": 0}, "on_each_pair's_order": {"agree": 39, "disagree": 0, "too_close_to_tell": 16}, "mean_difference": 0.0818, "mean_absolute_difference_as_percent_of_the_mean_size": 0.0, "mean_absolute_difference_in_changes_between_members_as_percent_of_their_mean_size": 29.3}}}, {"quantity": "shift from free HCOOH's O bonded to C, in eV", "methods_and_checks": ["Plane-wave PAW DFT in VASP 6.6.1, as the difference of total energies with and without a core hole, corrected on a surface for the hole's periodic images. Each functional takes the same structure, which r²SCAN+rVV10 in our DFT code relaxed, mostly from a learned potential's proposal. Each element's binding energies are tied to one measured line, so the functionals' agreement on their size shows little, and it's their changes between members that test them. The runs have a frozen core, and on our test molecules r²SCAN's 2p shifts of Al, Si, P and S were on average 6 to 7% larger than all-electron PySCF's, by up to 0.6 eV, and some metals' were off by as large a share or more. A small shift whose initial- and final-state parts nearly cancel can be off by a larger one. A member with unlike atoms of an element gives the sort that its note names. Unless the quantity names an element, that atom can be of another element from one member to the next, as the one that binds comes first. Outside metals each face has its own zero, its vacuum level, so a change of binding energy between faces includes that of their potentials, and spectra wouldn't show it as it stands. Members can differ in their site and coverage, and their own records have the known errors."], "members": [{"member": "bare Al(111)", "note": "1s of O in HCOOH, bonded to C, and to Al of the surface; counted from free HCOOH's O bonded to C; its sort is unchecked against measurements", "RPBE": -3.74, "PBEsol": -3.58}, {"member": "bare Co(0001)", "note": "1s of O in HCOOH, bonded to C, and to Co of the surface; counted from free HCOOH's O bonded to C", "RPBE": -1.92, "PBEsol": -1.63}, {"member": "bare Cu(111)", "note": "1s of O in HCOOH, bonded to C, and to Cu of the surface; counted from free HCOOH's O bonded to C", "r²SCAN": -1.75, "RPBE": -2.04, "PBEsol": -1.81}, {"member": "bare Mo(110)", "note": "1s of O in HCOOH, bonded to C, and to 2 Mo of the surface; counted from free HCOOH's O bonded to C", "RPBE": -3.01, "PBEsol": -2.68}, {"member": "bare Ru(0001)", "note": "1s of O in HCOOH, bonded to C, and to Ru of the surface; counted from free HCOOH's O bonded to C", "r²SCAN": -1.46, "RPBE": -1.68, "PBEsol": -1.44}, {"member": "bare Rh(111)", "note": "1s of O in HCOOH, bonded to C, and to Rh of the surface; counted from free HCOOH's O bonded to C", "r²SCAN": -1.46, "RPBE": -1.67, "PBEsol": -1.44}, {"member": "bare Pd(111)", "note": "1s of O in HCOOH, bonded to C, and to Pd of the surface; counted from free HCOOH's O bonded to C", "r²SCAN": -1.65, "RPBE": -1.88, "PBEsol": -1.66}, {"member": "bare Ta(110)", "note": "1s of O in HCOOH, bonded to C, and to 3 Ta of the surface; counted from free HCOOH's O bonded to C", "RPBE": -1.95, "PBEsol": -1.7}, {"member": "bare W(110)", "note": "1s of O in HCOOH, bonded to C, and to 2 W of the surface; counted from free HCOOH's O bonded to C; its sort is unchecked against measurements", "RPBE": -2.47, "PBEsol": -2.21}, {"member": "bare Ir(111)", "note": "1s of O in HCOOH, bonded to C, and to Ir of the surface; counted from free HCOOH's O bonded to C", "r²SCAN": -1.06, "RPBE": -1.28, "PBEsol": -1.06}, {"member": "bare Pt(111)", "note": "1s of O in HCOOH, bonded to C, and to Pt of the surface; counted from free HCOOH's O bonded to C", "r²SCAN": -1.15, "RPBE": -1.39, "PBEsol": -1.18}]}, {"quantity": "C 1s binding energy from the Fermi level, in eV", "methods_and_checks": ["Plane-wave PAW DFT in VASP 6.6.1, as the difference of total energies with and without a core hole, corrected on a surface for the hole's periodic images. Each functional takes the same structure, which r²SCAN+rVV10 in our DFT code relaxed, mostly from a learned potential's proposal. Each element's binding energies are tied to one measured line, so the functionals' agreement on their size shows little, and it's their changes between members that test them. The runs have a frozen core, and on our test molecules r²SCAN's 2p shifts of Al, Si, P and S were on average 6 to 7% larger than all-electron PySCF's, by up to 0.6 eV, and some metals' were off by as large a share or more. A small shift whose initial- and final-state parts nearly cancel can be off by a larger one. A member with unlike atoms of an element gives the sort that its note names. Unless the quantity names an element, that atom can be of another element from one member to the next, as the one that binds comes first. Outside metals each face has its own zero, its vacuum level, so a change of binding energy between faces includes that of their potentials, and spectra wouldn't show it as it stands. Members can differ in their site and coverage, and their own records have the known errors."], "members": [{"member": "bare Al(111)", "note": "1s of C in HCOOH, bonded to H and 2 O, and to Al of the surface; its sort is unchecked against measurements", "r²SCAN": 286.44, "RPBE": 286.36, "PBEsol": 286.51}, {"member": "bare Co(0001)", "note": "1s of C in HCOOH, bonded to H and 2 O", "r²SCAN": 287.28, "RPBE": 287.23, "PBEsol": 287.34}, {"member": "bare Cu(111)", "note": "1s of C in HCOOH, bonded to H and 2 O", "r²SCAN": 287.68, "RPBE": 287.45, "PBEsol": 287.53}, {"member": "bare Mo(110)", "note": "1s of C in HCOOH, bonded to H and 2 O, and to Mo of the surface", "r²SCAN": 286.17, "RPBE": 286.15, "PBEsol": 286.26}, {"member": "bare Ru(0001)", "note": "1s of C in HCOOH, bonded to H and 2 O", "r²SCAN": 287.43, "RPBE": 287.21, "PBEsol": 287.28}, {"member": "bare Rh(111)", "note": "1s of C in HCOOH, bonded to H and 2 O", "r²SCAN": 287.52, "RPBE": 287.29, "PBEsol": 287.35}, {"member": "bare Pd(111)", "note": "1s of C in HCOOH, bonded to H and 2 O", "r²SCAN": 287.59, "RPBE": 287.35, "PBEsol": 287.41}, {"member": "bare Ta(110)", "note": "1s of C in HCOOH, bonded to H and 2 O, and to Ta of the surface", "r²SCAN": 287.03, "RPBE": 286.94, "PBEsol": 287.06}, {"member": "bare W(110)", "note": "1s of C in HCOOH, bonded to H and 2 O, and to W of the surface; its sort is unchecked against measurements", "r²SCAN": 286.36, "RPBE": 286.35, "PBEsol": 286.46}, {"member": "bare Ir(111)", "note": "1s of C in HCOOH, bonded to H and 2 O", "r²SCAN": 287.54, "RPBE": 287.31, "PBEsol": 287.39}, {"member": "bare Pt(111)", "note": "1s of C in HCOOH, bonded to H and 2 O", "r²SCAN": 287.6, "RPBE": 287.37, "PBEsol": 287.42}], "agreement": {"margin": 0.1, "all methods": {"on_each_member's_sign": {"agree": 11, "disagree": 0}, "on_each_pair's_order": {"agree": 39, "disagree": 0, "too_close_to_tell": 16}}, "RPBE against r²SCAN": {"on_each_member's_sign": {"agree": 11, "disagree": 0}, "on_each_pair's_order": {"agree": 41, "disagree": 0, "too_close_to_tell": 14}, "mean_difference": -0.148, "mean_absolute_difference_as_percent_of_the_mean_size": 0.1, "mean_absolute_difference_in_changes_between_members_as_percent_of_their_mean_size": 17.2}, "PBEsol against r²SCAN": {"on_each_member's_sign": {"agree": 11, "disagree": 0}, "on_each_pair's_order": {"agree": 40, "disagree": 0, "too_close_to_tell": 15}, "mean_difference": -0.0573, "mean_absolute_difference_as_percent_of_the_mean_size": 0.0, "mean_absolute_difference_in_changes_between_members_as_percent_of_their_mean_size": 22.1}}}, {"quantity": "shift from free HCOOH's C bonded to H and 2 O, in eV", "methods_and_checks": ["Plane-wave PAW DFT in VASP 6.6.1, as the difference of total energies with and without a core hole, corrected on a surface for the hole's periodic images. Each functional takes the same structure, which r²SCAN+rVV10 in our DFT code relaxed, mostly from a learned potential's proposal. Each element's binding energies are tied to one measured line, so the functionals' agreement on their size shows little, and it's their changes between members that test them. The runs have a frozen core, and on our test molecules r²SCAN's 2p shifts of Al, Si, P and S were on average 6 to 7% larger than all-electron PySCF's, by up to 0.6 eV, and some metals' were off by as large a share or more. A small shift whose initial- and final-state parts nearly cancel can be off by a larger one. A member with unlike atoms of an element gives the sort that its note names. Unless the quantity names an element, that atom can be of another element from one member to the next, as the one that binds comes first. Outside metals each face has its own zero, its vacuum level, so a change of binding energy between faces includes that of their potentials, and spectra wouldn't show it as it stands. Members can differ in their site and coverage, and their own records have the known errors."], "members": [{"member": "bare Al(111)", "note": "1s of C in HCOOH, bonded to H and 2 O, and to Al of the surface; counted from free HCOOH's C bonded to H and 2 O; its sort is unchecked against measurements", "r²SCAN": -5.22, "RPBE": -5.11, "PBEsol": -4.98}, {"member": "bare Co(0001)", "note": "1s of C in HCOOH, bonded to H and 2 O; counted from free HCOOH's C bonded to H and 2 O", "r²SCAN": -3.43, "RPBE": -3.42, "PBEsol": -3.14}, {"member": "bare Cu(111)", "note": "1s of C in HCOOH, bonded to H and 2 O; counted from free HCOOH's C bonded to H and 2 O", "r²SCAN": -3.2, "RPBE": -3.38, "PBEsol": -3.14}, {"member": "bare Mo(110)", "note": "1s of C in HCOOH, bonded to H and 2 O, and to Mo of the surface; counted from free HCOOH's C bonded to H and 2 O", "r²SCAN": -4.93, "RPBE": -4.84, "PBEsol": -4.58}, {"member": "bare Ru(0001)", "note": "1s of C in HCOOH, bonded to H and 2 O; counted from free HCOOH's C bonded to H and 2 O", "r²SCAN": -3.25, "RPBE": -3.35, "PBEsol": -3.13}, {"member": "bare Rh(111)", "note": "1s of C in HCOOH, bonded to H and 2 O; counted from free HCOOH's C bonded to H and 2 O", "r²SCAN": -3.07, "RPBE": -3.18, "PBEsol": -2.95}, {"member": "bare Pd(111)", "note": "1s of C in HCOOH, bonded to H and 2 O; counted from free HCOOH's C bonded to H and 2 O", "r²SCAN": -2.86, "RPBE": -3.01, "PBEsol": -2.78}, {"member": "bare Ta(110)", "note": "1s of C in HCOOH, bonded to H and 2 O, and to Ta of the surface; counted from free HCOOH's C bonded to H and 2 O", "r²SCAN": -3.81, "RPBE": -3.84, "PBEsol": -3.64}, {"member": "bare W(110)", "note": "1s of C in HCOOH, bonded to H and 2 O, and to W of the surface; counted from free HCOOH's C bonded to H and 2 O; its sort is unchecked against measurements", "r²SCAN": -4.46, "RPBE": -4.41, "PBEsol": -4.21}, {"member": "bare Ir(111)", "note": "1s of C in HCOOH, bonded to H and 2 O; counted from free HCOOH's C bonded to H and 2 O", "r²SCAN": -2.63, "RPBE": -2.77, "PBEsol": -2.56}, {"member": "bare Pt(111)", "note": "1s of C in HCOOH, bonded to H and 2 O; counted from free HCOOH's C bonded to H and 2 O", "r²SCAN": -2.34, "RPBE": -2.53, "PBEsol": -2.33}], "agreement": {"margin": 0.1, "all methods": {"on_each_member's_sign": {"agree": 11, "disagree": 0}, "on_each_pair's_order": {"agree": 52, "disagree": 0, "too_close_to_tell": 3}}, "RPBE against r²SCAN": {"on_each_member's_sign": {"agree": 11, "disagree": 0}, "on_each_pair's_order": {"agree": 52, "disagree": 0, "too_close_to_tell": 3}, "mean_difference": -0.0582, "mean_absolute_difference_as_percent_of_the_mean_size": 3.0, "mean_absolute_difference_in_changes_between_members_as_percent_of_their_mean_size": 11.8}, "PBEsol against r²SCAN": {"on_each_member's_sign": {"agree": 11, "disagree": 0}, "on_each_pair's_order": {"agree": 52, "disagree": 0, "too_close_to_tell": 3}, "mean_difference": 0.16, "mean_absolute_difference_as_percent_of_the_mean_size": 4.5, "mean_absolute_difference_in_changes_between_members_as_percent_of_their_mean_size": 11.7}}}, {"quantity": "shift from free HCOOH's O bonded to H and C, in eV", "methods_and_checks": ["Plane-wave PAW DFT in VASP 6.6.1, as the difference of total energies with and without a core hole, corrected on a surface for the hole's periodic images. Each functional takes the same structure, which r²SCAN+rVV10 in our DFT code relaxed, mostly from a learned potential's proposal. Each element's binding energies are tied to one measured line, so the functionals' agreement on their size shows little, and it's their changes between members that test them. The runs have a frozen core, and on our test molecules r²SCAN's 2p shifts of Al, Si, P and S were on average 6 to 7% larger than all-electron PySCF's, by up to 0.6 eV, and some metals' were off by as large a share or more. A small shift whose initial- and final-state parts nearly cancel can be off by a larger one. A member with unlike atoms of an element gives the sort that its note names. Unless the quantity names an element, that atom can be of another element from one member to the next, as the one that binds comes first. Outside metals each face has its own zero, its vacuum level, so a change of binding energy between faces includes that of their potentials, and spectra wouldn't show it as it stands. Members can differ in their site and coverage, and their own records have the known errors."], "members": [{"member": "bare Al(111)", "note": "1s of O in HCOOH, bonded to H and C, and to Al of the surface; counted from free HCOOH's O bonded to H and C; its sort is unchecked against measurements", "r²SCAN": -3.38, "RPBE": -3.45, "PBEsol": -3.3}, {"member": "bare Co(0001)", "note": "1s of O in HCOOH, bonded to H and C; counted from free HCOOH's O bonded to H and C", "r²SCAN": -2.41, "RPBE": -2.57}, {"member": "bare Cu(111)", "note": "1s of O in HCOOH, bonded to H and C; counted from free HCOOH's O bonded to H and C", "r²SCAN": -2.29, "RPBE": -2.51, "PBEsol": -2.33}, {"member": "bare Mo(110)", "note": "1s of O in HCOOH, bonded to H and C, and to Mo of the surface; counted from free HCOOH's O bonded to H and C", "RPBE": -3.05, "PBEsol": -2.78}, {"member": "bare Ru(0001)", "note": "1s of O in HCOOH, bonded to H and C; counted from free HCOOH's O bonded to H and C", "r²SCAN": -2.45, "RPBE": -2.62, "PBEsol": -2.45}, {"member": "bare Rh(111)", "note": "1s of O in HCOOH, bonded to H and C; counted from free HCOOH's O bonded to H and C", "RPBE": -2.54, "PBEsol": -2.38}, {"member": "bare Pd(111)", "note": "1s of O in HCOOH, bonded to H and C; counted from free HCOOH's O bonded to H and C", "r²SCAN": -2.36, "RPBE": -2.53}, {"member": "bare Ta(110)", "note": "1s of O in HCOOH, bonded to H and C, and to 2 Ta of the surface; counted from free HCOOH's O bonded to H and C", "r²SCAN": -1.64, "RPBE": -1.87, "PBEsol": -1.64}, {"member": "bare W(110)", "note": "1s of O in HCOOH, bonded to H and C, and to W of the surface; counted from free HCOOH's O bonded to H and C; its sort is unchecked against measurements", "r²SCAN": -2.47, "RPBE": -2.6, "PBEsol": -2.39}, {"member": "bare Ir(111)", "note": "1s of O in HCOOH, bonded to H and C; counted from free HCOOH's O bonded to H and C", "r²SCAN": -1.96, "RPBE": -2.14, "PBEsol": -1.98}, {"member": "bare Pt(111)", "note": "1s of O in HCOOH, bonded to H and C; counted from free HCOOH's O bonded to H and C", "r²SCAN": -1.91, "RPBE": -2.11, "PBEsol": -1.96}]}, {"quantity": "shift from the substrate's own line, of a surface atom that the species has changed, in eV", "methods_and_checks": ["Plane-wave PAW DFT in VASP 6.6.1, as the difference of total energies with and without a core hole, corrected on a surface for the hole's periodic images. Each functional takes the same structure, which r²SCAN+rVV10 in our DFT code relaxed, mostly from a learned potential's proposal. Each element's binding energies are tied to one measured line, so the functionals' agreement on their size shows little, and it's their changes between members that test them. The runs have a frozen core, and on our test molecules r²SCAN's 2p shifts of Al, Si, P and S were on average 6 to 7% larger than all-electron PySCF's, by up to 0.6 eV, and some metals' were off by as large a share or more. A small shift whose initial- and final-state parts nearly cancel can be off by a larger one. A member with unlike atoms of an element gives the sort that its note names. Unless the quantity names an element, that atom can be of another element from one member to the next, as the one that binds comes first. Outside metals each face has its own zero, its vacuum level, so a change of binding energy between faces includes that of their potentials, and spectra wouldn't show it as it stands. Members can differ in their site and coverage, and their own records have the known errors."], "members": [{"member": "bare Al(111)", "note": "2p3/2 of surface Al bonded to 7 Al, and to O of the species; its sort is unchecked against measurements", "r²SCAN": 0.22, "RPBE": 0.25, "PBEsol": 0.24}, {"member": "bare Co(0001)", "note": "2p3/2 of surface Co bonded to 9 Co, and to O of the species; its own record has a doubt", "r²SCAN": -0.13, "RPBE": -0.14, "PBEsol": -0.13}, {"member": "bare Cu(111)", "note": "2p3/2 of surface Cu bonded to 9 Cu, and to O of the species", "r²SCAN": -0.35, "RPBE": -0.35, "PBEsol": -0.35}, {"member": "bare Mo(110)", "note": "3d5/2 of surface Mo bonded to 10 Mo, and to O of the species", "r²SCAN": -0.04, "RPBE": -0.07, "PBEsol": -0.06}, {"member": "bare Ru(0001)", "note": "3d5/2 of surface Ru bonded to 9 Ru, and to O of the species", "r²SCAN": -0.14, "RPBE": -0.15, "PBEsol": -0.11}, {"member": "bare Rh(111)", "note": "3d5/2 of surface Rh bonded to 9 Rh, and to O of the species", "r²SCAN": -0.14, "RPBE": -0.18, "PBEsol": -0.16}, {"member": "bare Pd(111)", "note": "3d5/2 of surface Pd bonded to 9 Pd, and to O of the species", "r²SCAN": -0.03, "RPBE": -0.06, "PBEsol": -0.05}, {"member": "bare Ta(110)", "note": "4f7/2 of surface Ta bonded to 10 Ta, and to O of the species", "r²SCAN": 0.68, "RPBE": 0.63, "PBEsol": 0.64}, {"member": "bare W(110)", "note": "4f7/2 of surface W bonded to 10 W, and to O of the species; its sort is unchecked against measurements", "r²SCAN": -0.01, "RPBE": -0.02, "PBEsol": -0.01}, {"member": "bare Ir(111)", "note": "4f7/2 of surface Ir bonded to 9 Ir, and to O of the species", "r²SCAN": -0.13, "RPBE": -0.14, "PBEsol": -0.12}, {"member": "bare Pt(111)", "note": "4f7/2 of surface Pt bonded to 9 Pt, and to O of the species", "r²SCAN": 0.0, "RPBE": -0.05, "PBEsol": -0.03}], "agreement": {"margin": 0.1, "all methods": {"on_each_member's_sign": {"agree": 7, "disagree": 0, "too_close_to_tell": 4}, "on_each_pair's_order": {"agree": 32, "disagree": 0, "too_close_to_tell": 23}}, "RPBE against r²SCAN": {"on_each_member's_sign": {"agree": 7, "disagree": 0, "too_close_to_tell": 4}, "on_each_pair's_order": {"agree": 33, "disagree": 0, "too_close_to_tell": 22}, "mean_difference": -0.0191, "mean_absolute_difference_as_percent_of_the_mean_size": 14.4, "mean_absolute_difference_in_changes_between_members_as_percent_of_their_mean_size": 10.2}, "PBEsol against r²SCAN": {"on_each_member's_sign": {"agree": 7, "disagree": 0, "too_close_to_tell": 4}, "on_each_pair's_order": {"agree": 32, "disagree": 0, "too_close_to_tell": 23}, "mean_difference": -0.00636, "mean_absolute_difference_as_percent_of_the_mean_size": 10.2, "mean_absolute_difference_in_changes_between_members_as_percent_of_their_mean_size": 9.5}}}]}